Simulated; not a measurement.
{"formula": "PbO", "space_group": "Pbcm", "property": "point defect", "of": {"defect": "Pb vacancy"}, "method": {"name": "r²SCAN+rVV10 supercell at one k-point, searched from several starting structures in PBEsol, corrected for its size, and set against HSE06's band edges", "program": "VASP 6.6.1, with our DFT code for the band edges and the permittivity, and pydefect 0.10.1 for the correction", "known_error": "This sort of defect wasn't checked systematically, but donors' levels deeper than 0.1 eV were 0.4 eV from measured ones on average, and anion vacancies' 0.6 eV; formation energies were 0.5 eV off for Schottky and Frenkel pairs, nearly all in halides, and a like calculation of neutral oxygen vacancies was 0.8 eV off."}, "notes": ["Charges from +4 to −2 were calculated, in a supercell of 64 atoms whose images lie 11.1 Å apart. There, at one mean-value k-point, away from Γ, VASP relaxed 41 defect structures with PBEsol, and then, with r²SCAN+rVV10, the best at each charge that the defect held. A relaxation stops, often at its first step in the second functional, once it is predicted to gain under 4 meV more in the first or 8 meV in the second, and that gain is counted. One that runs out of steps may have up to 50 meV left. The size correction (after Kumagai and Oba) uses a static permittivity of 9 to over 200 by axis.", "At a charge of 0 or above, the vacancy's holes can bond the anions around it in many ways. So further starting structures brought those anions together, or moved one towards the empty site. The most promising new structures, if any, were also relaxed in r²SCAN+rVV10, and count where it finds them clearly lower. A still lower one isn't ruled out.", "Only the nearest neighbours are listed, so longer bonds may be left out. In such a compound of Pb, HSE06's gap may be too wide as well as too narrow, and the levels' depths err with it. The edges' error also passes into the formation energies of charged states, and of those with a shallow or localised carrier.", "The remaining notes are on the crystal's structure and ground state.", "The crystal's relaxation began in space group Pca2_1 with 8 atoms in the primitive cell, and ended within 0.03 Å of the higher symmetry of space group Pbcm.", "The gap in r²SCAN+rVV10 is typically 20 to 30% too narrow, by our tests.", "With spin–orbit coupling a gap in r²SCAN+rVV10 is usually too narrow, so it needn't be nearer the real one than the gap without."], "caution": "Some of these results are doubtful; see the notes after them.", "values": {"host_band_gap_eV": 2.96, "stable_charges": null, "transition_levels": [{"charges": "+2/-2", "above_valence_band_eV": null, "below_conduction_band_eV": null}], "formation_energy_with_fermi_level_at_valence_band_top_eV": {"+2": null, "-2": 4.55}, "formation_energy_with_fermi_level_in_mid_gap_eV": 1.6, "growth_for_these_energies": {"favours_the_defect": "most", "chemical_potentials_from_elements_at_0_K_eV": {"Pb": -1.43}, "in_equilibrium_with": ["O₂ gas at 1000 K and 1 bar"]}, "opposite_growth": {"chemical_potentials_from_elements_at_0_K_eV": {"Pb": 0.0}, "in_equilibrium_with": ["elemental Pb"], "adds_to_formation_energy_eV": 1.43}}, "structure": {"cell": {"a": 5.93, "b": 5.508, "c": 4.706}, "sites": [["Pb", "4d", 0.2298, 0.0109, 0.25], ["O", "4d", 0.1329, 0.407, 0.25]], "relaxed_in": "r²SCAN+rVV10", "starting_structure": "a calculated one from the Materials Project"}, "ground_state": {"method": "r²SCAN+rVV10", "program": "our DFT code", "energy_above_hull_meV_per_atom": 0, "magnetic_order": "none"}, "notes_on_the_results": {"notes": ["Aligned by the mean electrostatic potential, HSE06's valence-band top lies 0.39 eV below r²SCAN+rVV10's, and its conduction-band bottom 0.15 eV above r²SCAN+rVV10's, whose gap is 2.42 eV with the supercell's settings. These values leave out spin–orbit coupling, which narrows the ground state's gap by 0.12 eV. Unless it is said below, a deep level stays put while those edges move, so its depth changes by that edge's shift.", "It isn't clear whether one of its orbitals shifts with a band edge from r²SCAN to HSE06, which leaves its donor level and its acceptor level unsettled.", "At a charge of −2, its 4 nearest O (at first 2.23 to 2.46 Å away) move by up to 0.4 Å outwards. At a charge of +3, with one unpaired electron and 69% of the atoms' spin on three O and one Pb, one O atom nearby moves 1.7 Å away from the site, and then has 3 Pb at 2.14 to 2.54 Å, while one other O atom moves 1.2 Å away from the site.", "At a charge of 0 it or the atoms near it can rearrange, but the best such structure that was found misses being stable by 0.03 eV where it comes nearest: one O atom nearby moves 1.3 Å away from the site, and then has 4 Pb at 2.13 to 2.59 Å.", "The following capture's numbers are only for information, and aren't settled, since the energy of one of its two charges isn't. At a charge of +3 the defect can capture an electron from the conduction-band bottom, which frees 1.75 eV. Its luminescence isn't settled, since with the atoms held the charge of +2 came out below its relaxed state, so these numbers are only for information. The relaxation is −0.37 eV within the cell, and −0.40 eV with the correction for its size, which would put the emission's peak at 2.15 eV. This capture is at the level (+3/+2), 1.20 eV above the valence-band top and 1.75 eV below the conduction-band bottom. That isn't among the levels above, since the state at a charge of +2 misses being stable by 0.39 eV where it comes nearest. In that state, one O atom nearby moves 1.1 Å towards the site, and then has 4 Pb at 2.22 to 2.51 Å and 1 O at 2.64 Å, while 4 other O atoms move 0.8 to 1.0 Å, and two O have formed a bond of 1.48 Å.", "The energy at a charge of +3 turns on whether one of its orbitals shifts with a band edge from r²SCAN to HSE06, so neither that nor its levels are settled. At a charge of +2 the search missed a lower structure, that of the next charge, so its energy and levels aren't settled. Whether a charge more positive than +2 is stable isn't known, since that turns on an energy that this method can't give.", "These numbers aren't settled, and are only for information. The charges that came out stable are +3 and −2. With the Fermi level at the valence-band top, the formation energy came out at 2.03 eV at a charge of +4, 0.49 eV at +3, 1.69 eV at +2, 2.30 eV at +1 and 2.96 eV at 0. Counted from the valence-band top, the runs put the level (+3/−2) at 0.81 eV.", "With the Fermi level at the valence-band top, the formation energy is 3.75 eV at a charge of −1. By these runs that charge is never stable.", "O₂ is taken as no richer than at 1000 K and 1 bar, and all else is at 0 K. With the Fermi level less than 0.68 eV below the conduction-band bottom its energy is below zero, so it would form until it had pushed the Fermi level back."]}, "run_times": {"this_property": ["Our DFT code, r²SCAN single point, 2 runs (8 atoms): 5 s (72 k-points) and 8 s (240 k-points) on 4 vCPUs (AMD EPYC 9R45).", "Our DFT code, r²SCAN single point with band energies, 4 runs (8 atoms): from 6 s (72 k-points, bands at 15 k-points) to 11 s (72 k-points, bands at 91 k-points) on 4 vCPUs, summing to 37 s.", "Our DFT code, r²SCAN single point with band energies (8 atoms, 72 k-points, bands at 49 k-points): 4 s on 16 vCPUs (AMD EPYC).", "Our DFT code, HSE06 single point with band energies (8 atoms, 64 k-points, bands at 5 k-points): 53 s on 16 vCPUs (AMD EPYC).", "Our DFT code, r²SCAN DFPT Γ-point phonons, permittivity and Born charges with their ground state (8 atoms, 96 k-points, further k-points of its own for the field's response): 1.8 min on 4 vCPUs (Intel Xeon Platinum 8375C).", "Our DFT code, r²SCAN DFPT Γ-point phonons with their ground state (8 atoms, 384 k-points): 72 s on 4 vCPUs (AMD EPYC 9R45).", "pydefect, finite-size charge corrections, 48 runs: 2 to 5 s each on 4 vCPUs, summing to 2.2 min.", "Its runs, timed or not, include those on the perfect crystal, and any on an element, but not those behind its hull of competing phases."]}}